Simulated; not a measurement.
{"formula": "Rh4Ir4Pt5", "space_group": "I4/m", "property": "plasma frequency and Fermi velocity", "method": {"name": "r²SCAN", "program": "The DFT code and BoltzTraP2 26.3.1", "known_error": "In our tests on 28 metals, its plasma frequencies missed the measured ones by 13% in the median and were mostly too high, most of all in the magnets Fe and FeSn, at 1.7 and 2.6 times the measured."}, "notes": ["BoltzTraP2 interpolated the bands from 10152 irreducible k-points. The sums over the Fermi surface are at 300 K, without spin–orbit coupling. The plasma frequency is Drude's, unscreened. All electrons are taken to have one mean free path λ, which isn't calculated. Correlations that make electrons heavier are left out."], "caution": "Some of these results are doubtful; see the notes after them.", "structure": {"cell": {"a": 9.873, "c": 3.856}, "sites": [["Rh", "8h", 0.157, 0.2346, 0], ["Ir", "8h", 0.0741, 0.6138, 0], ["Pt", "2a", 0, 0, 0], ["Pt", "8h", 0.304, 0.4641, 0]], "relaxed_in": "r²SCAN", "starting_structure": "a calculated one from the Alexandria database"}, "values": {"plasma_frequency_eV": 5.43, "rms_fermi_velocity_1e5_m_per_s": 3.69, "resistivity_times_mean_free_path_1e-16_ohm_m2": 6.87, "lowest_plasma_frequency_eV": 5.09, "highest_plasma_frequency_eV": 5.58, "resistivity_times_mean_free_path_along_best_axis_1e-16_ohm_m2": 6.69, "resistivity_times_mean_free_path_along_worst_axis_1e-16_ohm_m2": 7.25}, "ground_state": {"method": "r²SCAN", "program": "dft", "energy_above_hull_meV_per_atom": 20, "magnetic_order": "none"}, "notes_on_the_results": {"notes": ["The plasma frequency is 5.58 eV in the ab plane and 5.09 along c, with a root mean square of 5.43. On their own k-mesh, these sums have 1.20 states per eV and atom at the Fermi level.", "The resistivity times λ is 6.69 × 10⁻¹⁶ Ω m² in the ab plane and 7.25 along c, with a harmonic mean of 6.87.", "These figures aren't quite converged: between the two densest k-meshes that were used, the lowest, the middle and the highest plasma frequency differ by 0.16, 0.19 and 0.19 eV, and their root mean square by 3%."]}, "run_times": {"this_property": ["r²SCAN single point with band energies, 28 runs (13 atoms, 320 k-points): from 13 s (bands at 56 k-points) to 90 s (bands at 781 k-points) on 16 vCPUs, summing to 18 min.", "BoltzTraP2, band interpolation and Boltzmann transport, 4 runs (13 atoms): from 4 s (13 bands, 56 irreducible k-points) to 13 s (14 bands, 1,311 irreducible k-points) on 4 vCPUs (Intel Xeon), summing to 26 s.", "BoltzTraP2, band interpolation and Boltzmann transport, 2 runs (13 atoms, 14 bands): 52 s (3,515 irreducible k-points) and 6.2 min (10,152 irreducible k-points) on 32 vCPUs.", "Together these used 8.7 vCPU-hours."]}}